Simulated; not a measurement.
{"formula": "C9H11AlN2", "space_group": "C2/m", "property": "Bader charges", "method": {"name": "r²SCAN+rVV10, with Bader's analysis of the density", "program": "our DFT code", "known_error": "In our tests on over 100 crystals, our DFT code's and VASP's mean charges of an element differed by 0.01 e in the median, and by about 0.3 e at most, in perchlorates, where our DFT code's match a calculation with all the electrons."}, "notes": ["Sites are numbered by element in the order of the structure's list, and are given only where an element's atoms differ by 0.05 e or more.", "A Bader charge is not an oxidation state: in a salt it's usually smaller, and in an alloy it also counts how the atoms share the space.", "Our own script averages the atoms' charges, and gives any maximum of the density on a bond between two like atoms of a non-metal or metalloid to those atoms.", "The remaining notes are on the crystal's structure and ground state.", "In a crystal of molecules, the gap in r²SCAN+rVV10 was typically 35 to 45% narrower than by G₀W₀ in our tests."], "values": {"mean_charges_e": {"N": -1.02, "H": 0.02, "Al": 2.43, "C": -0.07}, "charges_of_unlike_sites_e": {"H1": 0.1, "H2": 0.06, "H3": 0.07, "H4": 0.05, "H5": 0.03, "H6": -0.01, "H7": -0.01, "H8": -0.01, "C1": 0.49, "C2": 0.44, "C3": 0.01, "C4": -0.01, "C5": -0.01, "C6": -0.03, "C7": -0.02, "C8": -0.75}, "mean_basin_volumes_Å3": {"N": 13.8, "H": 7.1, "Al": 4.5, "C": 12.1}}, "structure": {"cell": {"a": 15.699, "b": 7.199, "c": 8.384, "beta": 111}, "sites": [["N", "4i", 0.0648, 0, 0.3849], ["N", "4i", 0.1131, 0, 0.5567], ["H", "4i", 0.0962, 0, 0.1615], ["H", "4i", 0.2754, 0, 0.854], ["H", "4i", 0.3049, 0, 0.2766], ["H", "4i", 0.4258, 0, 0.8249], ["H", "4i", 0.4415, 0, 0.5435], ["H", "8j", 0.0648, 0.2484, 0.9616], ["H", "8j", 0.074, 0.353, 0.7798], ["H", "8j", 0.1702, 0.2502, 0.9332], ["Al", "4i", 0.0659, 0, 0.738], ["C", "4i", 0.1219, 0, 0.2995], ["C", "4i", 0.2033, 0, 0.5779], ["C", "4i", 0.212, 0, 0.4153], ["C", "4i", 0.2806, 0, 0.7285], ["C", "4i", 0.2983, 0, 0.4009], ["C", "4i", 0.3646, 0, 0.7112], ["C", "4i", 0.3736, 0, 0.5494], ["C", "8j", 0.0966, 0.2338, 0.8654]], "relaxed_in": "r²SCAN+rVV10", "starting_structure": "a measured one from the Crystallography Open Database"}, "ground_state": {"method": "r²SCAN+rVV10", "program": "our DFT code", "energy_above_hull_meV_per_atom": 221, "magnetic_order": "none"}, "run_times": {"this_property": ["Our DFT code, r²SCAN+rVV10 single point with Bader charges (46 atoms, 96 k-points): 20 s on 16 vCPUs (AMD EPYC)."]}}